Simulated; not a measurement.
{"formula": "Sc5Nb2C5", "space_group": "C2/m", "property": "electric field gradients and quadrupole couplings", "method": {"name": "r²SCAN", "program": "dft", "known_error": "In our tests on 74 crystals, none a known magnet or with a U, 83 quadrupole couplings lay typically 10% from the measured ones, but small ones can be far off, and in four salts with nearly degenerate d orbitals Fe's Mössbauer splittings were mostly 1.6 to 3 times too large."}, "notes": ["The gradients are for atoms at rest. Vzz is the tensor's principal value of largest size. A coupling is the size of eQVzz/h, for the isotope's tabulated quadrupole moment Q (Stone, IAEA, INDC(NDS)-0833, 2021). A site's number counts its element's sites in the structure's order.", "The gradients are those of the magnetic state, whose order, uneven filling of the orbitals or slight distortion can give a site a gradient or an asymmetry that the structure's symmetry forbids. Where it makes a site's atoms differ, the largest is given. An NQR line leaves out the hyperfine field of that order, which would split it."], "caution": "Some of these results are doubtful; see the notes after them.", "structure": {"cell": {"a": 10.689, "b": 3.285, "c": 9.709, "beta": 107.14}, "sites": [["Sc", "2a", 0, 0, 0], ["Sc", "4i", 0.1563, 0, 0.5589], ["Sc", "4i", 0.2365, 0, 0.8625], ["Nb", "4i", 0.4709, 0, 0.711], ["C", "2d", 0, 0.5, 0.5], ["C", "4i", 0.1646, 0, 0.3022], ["C", "4i", 0.3862, 0, 0.0817]], "relaxed_in": "r²SCAN", "starting_structure": "a calculated one from the Alexandria database"}, "values": {"sites": {"Sc1": {"Vzz_1e21_V_per_m2": 9.2, "asymmetry": 0.03, "isotope": "45Sc", "quadrupole_coupling_size_MHz": 49.0, "highest_NQR_line_MHz": 10.5}, "Sc2": {"Vzz_1e21_V_per_m2": 4.58, "asymmetry": 0.11, "isotope": "45Sc", "quadrupole_coupling_size_MHz": 24.4, "highest_NQR_line_MHz": 5.22}, "Sc3": {"Vzz_1e21_V_per_m2": 1.95, "asymmetry": 0.3, "isotope": "45Sc", "quadrupole_coupling_size_MHz": 10.4, "highest_NQR_line_MHz": 2.21}, "Nb": {"Vzz_1e21_V_per_m2": -8.1, "asymmetry": 0.21, "Vzz_axis": "towards a neighbouring C", "isotope": "93Nb", "quadrupole_coupling_size_MHz": 62.7, "highest_NQR_line_MHz": 10.4}, "C1": {"Vzz_1e21_V_per_m2": -0.93, "asymmetry": 0.87}, "C2": {"Vzz_1e21_V_per_m2": 1.29, "asymmetry": 0.85}, "C3": {"Vzz_1e21_V_per_m2": 0.61, "asymmetry": 0.94}}}, "ground_state": {"method": "r²SCAN", "program": "dft", "energy_above_hull_meV_per_atom": 119, "magnetic_order": "antiferromagnetic"}, "notes_on_the_results": {"notes": ["By Löwdin's projections, Nb's d orbitals hold 4.01 electrons, and dxy + dx²−y² − (dxz + dyz)/2 − dz² is −0.03, with z along the axis of Vzz. These counts move charge from anions to cations, so they compare only between sites with like neighbours, and to about 0.03 electron. A positive imbalance makes Vzz more positive, but uneven p orbitals, which aren't counted, often outweigh it.", "At Sc1, Sc2, Sc3, C1, C2 and C3, a coarser mesh of k-points may change the gradient by up to a quarter, or by 0.04 × 10²¹ V/m² where it is small.", "Where the asymmetry is near 1, Vzz's sign and axis say little.", "The remaining notes are on the crystal's structure and ground state.", "Each spin is spread over several atoms or lies between them. The spin density's absolute value adds up to 1.12 μB per formula unit, and the moments within atomic spheres, without their signs, to 0.37. The state that counts as parallel spins has a net moment of 0.64 μB per formula unit. DFT often gives a metal weak moments that the real one lacks, so this one's may not be real.", "Another opposed order of its spins, which wasn't relaxed, may lie as low, and would have somewhat different moments and bands."]}, "run_times": {"this_property": ["r²SCAN single point with electric field gradients (24 atoms, 720 k-points, spin-polarised): 7.9 min on 16 vCPUs (Intel Xeon).", "r²SCAN single point with electric field gradients (24 atoms, 294 k-points, spin-polarised): 7.2 min on 4 vCPUs (Intel Xeon).", "r²SCAN single point (24 atoms, 320 k-points, spin-polarised): 13 min on 4 vCPUs (Intel Xeon).", "Together these used 3.5 vCPU-hours."]}}